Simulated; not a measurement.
{"molecule": "HfF4(CO)", "what": "The cross section and rate for the ionisation of carbonyltetrafluorohafnium by electrons, with its polarisability, in the gas", "formula": "CF4HfO", "ligands": {"CO": "carbonyl"}, "about": "Each species is calculated as one molecule in vacuum, in its lowest form found. Molecules are chosen to fill series, and some have never been made.", "series": ["The ions of MF4(CO), in the gas", "The ions of Hf(CO)X4, in the gas", "The ions of HfF4L (L neutral), in the gas"], "method": {"structure": "The lowest form found of the neutral, a singlet, from starts that the learned potential OrbMol-v2 proposed. It was relaxed in ωB97X-D3(BJ), in PySCF.", "cross_section": "The binary-encounter-Bethe (BEB) model of Kim and Rudd (Phys. Rev. A 50, 3954), a formula with no fitted constant, on the binding and kinetic energies of Hartree–Fock orbitals from PySCF 2.15.1. Those are in def2-TZVP. The level with the largest share (96%) of the orbital that ωB97X-D3(BJ)'s ion lacks is moved to ωB97M-V's vertical ionisation energy, as is any that lies above that, and the others keep Hartree–Fock's energies, which are often too deep. The rates depend strongly on those levels, so they're rougher than the peak. It's the total over all the ions that a collision gives, but leaves out excitation followed by autoionisation. Orbitals of like energies are listed together. Atoms beyond Ne have that basis uncontracted, and SBKJC core potentials, after Huo and Kim (Chem. Phys. Lett. 319, 576). Ionisation from those cores is left out.", "on_G₀W₀'s_levels": "The same sum, on ωB97X-D3(BJ)'s orbitals in that basis, with their binding energies from PySCF's G₀W₀ (density-fitted, by analytic continuation), and with no level moved. Each estimates a band of the photoelectron spectrum, without spin–orbit coupling, though beyond about 20 eV a real band often breaks up into satellites. Levels that DFT puts deeper than 40 eV only keep DFT's energies, and are marked so. A level's make-up is Löwdin's, in the free atoms' orbitals.", "dipole_and_polarisability": "ωB97M-V without its VV10 term, in PySCF, with all electrons in x2c-TZVPPall and diffuse functions. The polarisability is the electronic part alone, from the dipole in small static fields."}, "checks_against_measurements": ["On 1 measured peak cross section of a transition metal's compound, BEB on Hartree–Fock's levels is off by 0.30 Å² (2.0%), but that is too few to judge. BEB on G₀W₀'s levels is off by 9.7%.", "The rates, and the cross sections away from the peak, aren't checked.", "On 23 measured first photoelectron bands of transition metals' compounds (mostly closed shells), G₀W₀ is off by a mean of 0.25 eV (2.6%) and at most 0.7 eV, which passes the limit of 5% that was set beforehand. Their deeper levels aren't checked.", "On 16 measured polarisabilities (of hydrides, halides, three metallocenes and OsO4), ωB97M-V is off by a mean of 0.31 Å³ (3.6%), which passes the limit of 6% that was set beforehand, as do its trends. It had no case like this one, so this counts as unchecked."], "vertical_ionisation_energy_eV": {"ωB97M-V": 14.15, "PBE0-D3(BJ)": 13.62, "r²SCAN-D4": 13.03, "B2GP-PLYP-D3(BJ)": 14.1, "CCSD(T)": 14.49}, "Hartree–Fock_orbitals_[binding_eV,kinetic_eV,electrons]": [[16.6, 69.0, 2, "moved to the ionisation energy"], [17.3, 83.2, 10], [17.8, 78.6, 2], [18.2, 75.3, 4], [18.6, 79.4, 6], [18.9, 54.9, 4], [19.0, 60.9, 2], [23.3, 72.0, 2], [41.2, 101.2, 6], [42.5, 105.2, 2], [43.0, 79.1, 2], [48.1, 49.5, 6], [83.8, 33.1, 2], [310.8, 436.2, 2], [563.9, 794.4, 2], [715.2, 1013.4, 8]], "BEB_cross_section_Å²": {"15 eV": 0.0296, "20 eV": 0.729, "30 eV": 3.57, "50 eV": 6.76, "70 eV": 8.27, "100 eV": 9.06, "200 eV": 8.49, "500 eV": 5.67, "1000 eV": 3.63}, "its_peak": {"eV": 119, "Å²": 9.15}, "BEB_rate_coefficient_for_Maxwellian_electrons_m³_per_s": {"kT = 2 eV": {"value": 1.2e-17, "with_the_methods'_highest_and_lowest_ionisation_energies": [1.1e-17, 1.7e-17]}, "kT = 3 eV": {"value": 2.6e-16, "with_the_methods'_highest_and_lowest_ionisation_energies": [2.5e-16, 3e-16]}, "kT = 5 eV": {"value": 3.6e-15, "with_the_methods'_highest_and_lowest_ionisation_energies": [3.5e-15, 3.9e-15]}, "kT = 10 eV": {"value": 3.3e-14, "with_the_methods'_highest_and_lowest_ionisation_energies": [3.3e-14, 3.4e-14]}}, "on_G₀W₀'s_levels": {"G₀W₀_levels_[binding_eV,kinetic_eV,electrons,make-up]": [[14.8, 83.3, 6, "91% F 2p"], [15.1, 84.6, 6, "98% F 2p"], [15.8, 76.6, 6, "83% F 2p"], [16.2, 79.4, 6, "87% F 2p"], [17.0, 53.0, 2, "30% F 2p, 22% C 2s"], [18.3, 55.7, 4, "69% O 2p, 27% C 2p"], [21.1, 72.6, 2, "60% O 2p, 21% O 2s"], [35.9, 106.9, 6, "87% F 2s"], [36.5, 106.1, 2, "89% F 2s"], [37.1, 80.4, 2, "57% O 2s"], [43.1, 44.9, 6, "91% Hf 5p", "DFT's"], [74.9, 33.6, 2, "98% Hf 5s", "DFT's"], [284.3, 435.4, 2, "99% C 1s", "DFT's"], [527.2, 793.7, 2, "100% O 1s", "DFT's"], [673.5, 1012.9, 8, "100% F 1s", "DFT's"]], "BEB_cross_section_Å²": {"15 eV": 0.0197, "20 eV": 1.62, "30 eV": 4.97, "50 eV": 8.56, "70 eV": 10.1, "100 eV": 10.9, "200 eV": 9.95, "500 eV": 6.55, "1000 eV": 4.16}, "its_peak": {"eV": 111, "Å²": 10.9}, "BEB_rate_coefficient_for_Maxwellian_electrons_m³_per_s": {"kT = 2 eV": 2.9e-17, "kT = 3 eV": 5.1e-16, "kT = 5 eV": 5.9e-15, "kT = 10 eV": 4.7e-14}, "agreement": "Its first level, at 14.59 eV, is 3% above ωB97M-V's vertical ionisation energy. Its peak is 19% above that on Hartree–Fock's levels, and its rate at kT = 3 eV is 98% above theirs."}, "in_ωB97M-V": {"dipole_moment_D": 2.49, "mean_polarisability_Å³": 7.05}, "atoms_in_ωB97X-D3(BJ)_Å": "Hf 0.000 0.000 0.000; F -1.224 -1.432 -0.355; F 1.842 -0.523 0.084; F -0.090 1.062 -1.578; F -0.555 1.207 1.382; C 0.118 -1.494 2.227; O 0.162 -2.117 3.156", "run_times": ["ωB97X-D3(BJ) relaxations of a neutral species, with its vibrations, and its single points in four functionals and with spin–orbit coupling, and its ions at that structure, its Hartree–Fock orbitals and its dipole in small fields, in PySCF (7 atoms): 809 s on 8 vCPUs (AMD EPYC).", "ωB97X-D3(BJ) single points of a neutral and its cation, with the neutral's Hartree–Fock orbitals and G0W0 levels, in PySCF (7 atoms): 63 s on 8 vCPUs (AMD EPYC)."]}